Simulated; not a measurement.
{"formula": "ScHf4S8", "space_group": "R-3m", "property": "electric field gradients and quadrupole couplings", "method": {"name": "r²SCAN", "program": "dft", "known_error": "In our tests on 74 crystals, 83 quadrupole couplings of various elements lay typically 10% from the measured ones, and within 25% four times in five, though small ones can be far off."}, "notes": ["The gradients are for atoms at rest. Vzz is the tensor's principal value of largest size. A coupling is the size of eQVzz/h, for the isotope's tabulated quadrupole moment Q (Stone, IAEA, INDC(NDS)-0833, 2021). A site's number counts its element's sites in the structure's order.", "Spin–orbit coupling is left out, which can move the gradients at and beside Hf. In our tests it moved some heavy elements' by next to nothing, and Bi's in Bi₂Se₃ by over half."], "values": {"sites": {"Sc": {"Vzz_1e21_V_per_m2": 0.71, "asymmetry": 0.0, "Vzz_axis": "along c", "isotope": "45Sc", "quadrupole_coupling_size_MHz": 3.79, "highest_NQR_line_MHz": 0.812}, "Hf1": {"Vzz_1e21_V_per_m2": -6.01, "asymmetry": 0.0, "isotope": "177Hf", "quadrupole_coupling_size_MHz": 490, "highest_NQR_line_MHz": 105}, "Hf2": {"Vzz_1e21_V_per_m2": -6.67, "asymmetry": 0.14, "isotope": "177Hf", "quadrupole_coupling_size_MHz": 544, "highest_NQR_line_MHz": 116}, "S1": {"Vzz_1e21_V_per_m2": -0.23, "asymmetry": 0.0, "isotope": "33S", "quadrupole_coupling_size_MHz": 0.383, "highest_NQR_line_MHz": 0.191}, "S2": {"Vzz_1e21_V_per_m2": 1.0, "asymmetry": 0.19, "isotope": "33S", "quadrupole_coupling_size_MHz": 1.69, "highest_NQR_line_MHz": 0.848}}}, "structure": {"cell": {"a": 7.188, "c": 18.139}, "sites": [["Sc", "3a", 0, 0, 0], ["Hf", "3b", 0, 0, 0.5], ["Hf", "9d", 0.5, 0, 0.5], ["S", "6c", 0, 0, 0.2465], ["S", "18h", 0.1653, 0.8347, 0.5834]], "relaxed_in": "r²SCAN", "starting_structure": "a guess, made by putting other elements into another crystal's structure, and relaxing or resizing it with learned potentials"}, "ground_state": {"method": "r²SCAN", "program": "dft", "energy_above_hull_meV_per_atom": 0, "magnetic_order": "none"}, "notes_on_the_results": {"notes": ["At Hf1, Hf2, S1 and S2, a coarser mesh of k-points may change the gradient by up to a quarter, or by 0.04 × 10²¹ V/m² where it is small."]}, "run_times": {"this_property": ["r²SCAN single point with electric field gradients (13 atoms, 9×9×9 k-mesh): 13 s on 16 vCPUs (AMD EPYC).", "r²SCAN single point with electric field gradients (13 atoms, 7×7×7 k-mesh): 20 s on 4 vCPUs (AMD EPYC).", "Together these used 4.8 vCPU-minutes."]}}